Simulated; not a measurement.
{"formula": "Sr2V2O7", "space_group": "C2/m", "property": "spin–orbit splittings at the band edges", "method": {"name": "r²SCAN with spin–orbit coupling", "program": "dft", "known_error": "In our tests on 11 semiconductors with no atom heavier than tellurium, r²SCAN's split-off energies were typically 5% under the measured ones (in Carrier and Wei, arXiv:cond-mat/0403409), while its gaps are usually too narrow, and its spin splittings have had only one test against measurement (Sakano et al., arXiv:1205.3005)."}, "notes": ["The bands, and so the gap, were made self-consistent with spin–orbit coupling, with no atom moved.", "The crystal has an inversion, which with time reversal keeps every level twofold, so no band's spins are split.", "Coordinates of k are in the reciprocal axes of the conventional cell.", "The remaining notes are on the crystal's structure and ground state.", "In our tests on thirteen oxides of pentavalent V, the gap in r²SCAN was from 13% narrower than the measured one to 30% wider, and more often wider."], "caution": "The crystal's structure or ground state is in some doubt; see the notes after the results.", "structure": {"cell": {"a": 7.604, "b": 9.711, "c": 4.994, "beta": 101.29}, "sites": [["Sr", "4g", 0, 0.3012, 0], ["V", "4i", 0.2186, 0, 0.4168], ["O", "2c", 0, 0, 0.5], ["O", "4i", 0.3717, 0, 0.7096], ["O", "8j", 0.2408, 0.143, 0.2331]], "relaxed_in": "r²SCAN", "starting_structure": "a calculated one from the Alexandria database"}, "values": {"r²SCAN_gap_without_the_coupling_eV": 3.7, "r²SCAN_gap_with_the_coupling_eV": 3.7, "valence_top_at": "zone-boundary point k = (0, 0, 0.5)", "conduction_bottom_at": "zone-boundary point k = (0.5, 0.5, 0)", "valence_spin_splitting_meV": 0, "valence_spin_splitting_coefficient_α_eV_Å": 0, "conduction_spin_splitting_meV": 0, "conduction_spin_splitting_coefficient_α_eV_Å": 0}, "measured": ["Measured on Sr2V2O7 (P-1): band gap 2.97 eV (powder, UV-visible absorption edge)."], "ground_state": {"method": "r²SCAN", "program": "dft", "energy_above_hull_meV_per_atom": 26, "magnetic_order": "none"}, "notes_on_the_results": {"notes": ["Without the coupling, neither edge is a threefold level that lies clear of the other bands, so no split-off energy is given.", "The remaining notes are on the crystal's structure and ground state.", "The crystal lies 26 meV per atom above another structure of this formula, in space group P4_1."]}, "run_times": {"this_property": ["r²SCAN+SOC single point with band energies (11 atoms, 48 k-points, with a search for the band edges over many further k-points): 8 s on 16 vCPUs (AMD EPYC)."]}}